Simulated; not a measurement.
{"formula": "Ca8MgZn2", "space_group": "C2/m", "property": "electric field gradients and quadrupole couplings", "method": {"name": "r²SCAN", "program": "dft", "known_error": "These runs use the DFT code's usual PAW data, as the ground state did."}, "notes": ["The gradients are for atoms at rest. Vzz is the tensor's principal value of largest size. A coupling is the size of eQVzz/h, for the isotope's tabulated quadrupole moment Q (Stone, IAEA, INDC(NDS)-0833, 2021). A site's number counts its element's sites in the structure's order.", "The gradients are those of the magnetic state, whose order, uneven filling of the orbitals or slight distortion can give a site a gradient or an asymmetry that the structure's symmetry forbids. Where it makes a site's atoms differ, the largest is given. An NQR line leaves out the hyperfine field of that order, which would split it.", "The remaining notes are on the crystal's structure and ground state.", "r²SCAN can give a metal moments that are too large, or that the real one lacks, and can choose the wrong order."], "caution": "Some of these results are doubtful; see the notes after them.", "values": {"sites": {"Ca1": {"Vzz_1e21_V_per_m2": 0.83, "asymmetry": 0.58, "isotope": "43Ca", "quadrupole_coupling_size_MHz": 0.815, "highest_NQR_line_MHz": 0.168}, "Ca2": {"Vzz_1e21_V_per_m2": 1.23, "asymmetry": 0.72, "isotope": "43Ca", "quadrupole_coupling_size_MHz": 1.22, "highest_NQR_line_MHz": 0.247}, "Ca3": {"Vzz_1e21_V_per_m2": 1.43, "asymmetry": 0.04, "isotope": "43Ca", "quadrupole_coupling_size_MHz": 1.41, "highest_NQR_line_MHz": 0.302}, "Ca4": {"Vzz_1e21_V_per_m2": -0.81, "asymmetry": 0.45, "isotope": "43Ca", "quadrupole_coupling_size_MHz": 0.8, "highest_NQR_line_MHz": 0.168}, "Mg": {"Vzz_1e21_V_per_m2": 0.7, "asymmetry": 0.42, "isotope": "25Mg", "quadrupole_coupling_size_MHz": 3.35, "highest_NQR_line_MHz": 0.972}, "Zn": {"Vzz_1e21_V_per_m2": 3.27, "asymmetry": 0.11, "Vzz_axis": "along b", "isotope": "67Zn", "quadrupole_coupling_size_MHz": 9.65, "highest_NQR_line_MHz": 2.89}}}, "structure": {"cell": {"a": 18.617, "b": 3.984, "c": 10.56, "beta": 102.7}, "sites": [["Ca", "4i", 0.1617, 0, 0.5127], ["Ca", "4i", 0.1718, 0, 0.9096], ["Ca", "4i", 0.3556, 0, 0.8029], ["Ca", "4i", 0.4717, 0, 0.3092], ["Mg", "2a", 0, 0, 0], ["Zn", "4i", 0.2745, 0, 0.2684]], "relaxed_in": "r²SCAN", "starting_structure": "a calculated one from the Alexandria database"}, "ground_state": {"method": "r²SCAN", "program": "dft", "energy_above_hull_meV_per_atom": 42, "magnetic_order": "ferromagnetic", "kind_of_order_is_decided_in_this_method": false}, "notes_on_the_results": {"notes": ["At Ca1, Ca2, Ca3, Ca4 and Mg, a coarser mesh of k-points may change the gradient by up to a quarter, or by 0.04 × 10²¹ V/m² where it is small."]}, "run_times": {"this_property": ["r²SCAN single point with electric field gradients (11 atoms, 540 k-points, spin-polarised): 3.6 min on 16 vCPUs (Intel Xeon).", "r²SCAN single point with electric field gradients on a coarser k-mesh as a check (11 atoms, 300 k-points, spin-polarised): 1.7 min on 16 vCPUs (Intel Xeon).", "Together these used 84 vCPU-minutes."]}}